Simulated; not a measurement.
{"formula": "NbVCu2Si4", "space_group": "P4mm", "property": "Bader charges", "method": {"name": "r²SCAN, with Bader's analysis of the density", "program": "our DFT code", "known_error": "In our tests on over 100 crystals, our DFT code's and VASP's mean charges of an element differed by 0.01 e in the median, and by about 0.3 e at most, in perchlorates, where our DFT code's match a calculation with all the electrons."}, "notes": ["Sites are numbered by element in the order of the structure's list, and are given only where an element's atoms differ by 0.05 e or more.", "A Bader charge is not an oxidation state: in a salt it's usually smaller, and in an alloy it also counts how the atoms share the space.", "Our own script averages the atoms' charges, and gives any maximum of the density on a bond between two like atoms of a non-metal or metalloid to those atoms.", "Electrons between the atoms, as in an electride, count as an atom's unless the density has a maximum there."], "structure": {"cell": {"a": 3.526, "c": 8.526}, "sites": [["Nb", "1a", 0, 0, 0], ["V", "1b", 0.5, 0.5, 0.4483], ["Cu", "2c", 0.5, 0, 0.7126], ["Si", "1a", 0, 0, 0.5232], ["Si", "1b", 0.5, 0.5, 0.9028], ["Si", "2c", 0.5, 0, 0.2328]], "relaxed_in": "r²SCAN", "starting_structure": "a calculated one from the Open Quantum Materials Database"}, "values": {"mean_charges_e": {"Nb": 0.94, "V": 0.91, "Cu": -0.22, "Si": -0.35}, "charges_of_unlike_sites_e": {"Si1": -0.33, "Si2": -0.4, "Si3": -0.34}, "mean_basin_volumes_Å3": {"Nb": 13.8, "V": 10.1, "Cu": 11.6, "Si": 14.7}}, "ground_state": {"method": "r²SCAN", "program": "our DFT code", "energy_above_hull_meV_per_atom": 22, "magnetic_order": "none"}, "run_times": {"this_property": ["Our DFT code, r²SCAN single point with Bader charges (8 atoms, 784 k-points): 31 s on 4 vCPUs (AMD EPYC)."]}}